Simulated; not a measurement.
{"formula": "TlC3H2Se", "space_group": "P-1", "property": "orbital make-up of the electronic states", "method": {"name": "r²SCAN, with Löwdin's projections of the states", "program": "our DFT code", "known_error": "In our tests on 61 crystals, our DFT code and VASP agreed within 0.05 eV on a centre and 1 point on a share nine times in ten, but another choice of orbitals often changes a share by 10 to 60% of itself, and typically moves a centre by 0.1 eV, or by 0.3 for an early metal's d and 0.7 for a metal's p."}, "notes": ["Our DFT code projects the states on free atoms' orbitals, made orthogonal by Löwdin's method, and our own script averages over energy, so counts and shares are approximate.", "A shell's centre is the mean energy of the middle 80% of its filled states, over all its element's atoms, and its marks are the means around their 10% and 90% points. Its count includes its share of the bonds, so a formally empty shell has one too.", "The shares of the highest filled and the lowest empty state are means over any states that are degenerate with them. Those within 0.3 eV can differ, since a flatter band nearby can outweigh that state.", "The rest of the states lies in shells that aren't named, such as most elements' outer s, or in no orbital, as between the atoms.", "These states are calculated without spin–orbit coupling, which would split Se 4p and Tl 6p.", "The remaining notes are on the crystal's structure and ground state.", "The gap in r²SCAN is typically 20 to 30% too narrow, by our tests.", "With spin–orbit coupling a gap in r²SCAN is usually too narrow, so it needn't be nearer the real one than the gap without."], "structure": {"cell": {"a": 6.749, "b": 7.004, "c": 9.885, "alpha": 71.04, "beta": 86.13, "gamma": 88.98}, "sites": [["Tl", "2i", 0.0511, 0.1006, 0.1414], ["Tl", "2i", 0.4837, 0.4019, 0.852], ["C", "2i", 0.0201, 0.519, 0.3531], ["C", "2i", 0.1164, 0.3635, 0.5962], ["C", "2i", 0.1361, 0.3817, 0.4516], ["C", "2i", 0.3615, 0.8668, 0.5905], ["C", "2i", 0.3793, 0.8878, 0.4453], ["C", "2i", 0.4819, 0.9782, 0.6476], ["H", "2i", 0.2088, 0.2561, 0.67], ["H", "2i", 0.2518, 0.7623, 0.6594], ["H", "2i", 0.2423, 0.287, 0.4163], ["H", "2i", 0.2845, 0.7975, 0.4054], ["Se", "2i", 0.0479, 0.5431, 0.1538], ["Se", "2i", 0.4515, 0.9539, 0.8468]], "relaxed_in": "r²SCAN", "starting_structure": "a measured one from the Crystallography Open Database"}, "values": {"filled_shells": {"Tl 6s": {"electrons_per_atom": 1.9, "centre_eV": -4.81, "lower_mark_eV": -6.2, "upper_mark_eV": -1.6}, "Tl 6p": {"electrons_per_atom": 0.9, "centre_eV": null, "lower_mark_eV": null, "upper_mark_eV": -0.6}, "C 2p": {"electrons_per_atom": 3.1, "centre_eV": null, "lower_mark_eV": null, "upper_mark_eV": -2.2}, "H 1s": {"electrons_per_atom": 0.7, "centre_eV": -6.95, "lower_mark_eV": -11.0, "upper_mark_eV": -4.1}, "Se 4p": {"electrons_per_atom": 4.3, "centre_eV": -2.25, "lower_mark_eV": -6.0, "upper_mark_eV": -0.5}}, "shares_within_0.3_eV_of_the_valence_band_top_percent": {"Se 4p": 64, "C 2p": 15, "Tl 6s": 12, "Tl 6p": 7, "the rest": 2}, "shares_within_0.3_eV_of_the_conduction_band_bottom_percent": {"Tl 6p": 72, "C 2p": 12, "Se 4p": 5, "Tl 6s": 2, "the rest": 8}, "shares_of_the_highest_filled_state_percent": {"Se 4p": 70, "C 2p": 13, "Tl 6s": 11, "Tl 6p": 4, "the rest": 2}, "shares_of_the_lowest_empty_state_percent": {"Tl 6p": 66, "C 2p": 20, "Se 4p": 3, "Tl 6s": 2, "the rest": 9}}, "ground_state": {"method": "r²SCAN", "program": "our DFT code", "energy_above_hull_meV_per_atom": 188, "magnetic_order": "none"}, "notes_on_the_results": {"notes": ["Part of Tl 6p lies far down, among the s bands, which pull its lower mark down to −11.5 eV, and can pull its centre too, which comes out at −3.27 eV, so neither is given as a value.", "Part of C 2p lies far down, among the s bands, which pull its lower mark down to −12.4 eV, and can pull its centre too, which comes out at −6.15 eV, so neither is given as a value.", "Energies are from the valence-band top, and states are counted down to −12 eV, or −17 for Tl 6s, Tl 6p, C 2p and Se 4p. A shell may have gaps between its marks, so its centre is a mean and needn't be a level. Weight in a distant band can pull a mark far out, and the centre too."]}, "run_times": {"this_property": ["Our DFT code, r²SCAN single point with density of states (28 atoms, 48 k-points, 486-point k-mesh for the density of states): 65 s on 16 vCPUs (AMD EPYC)."]}}